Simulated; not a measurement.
{"series": "Wet etching by H₂SO₅, as an oxidant, with 3 further water molecules: A bond at a corner of a ten-atom cage cut from silicon and capped with H, as on a (111) face", "what_changes": "the centre's groups", "about": "These values are gathered from the members' own records, and the series may have further members that aren't given here. A pair of members is compared in the methods that have both. The methods disagree on it if two put it in opposite orders, each by more than any stated margin, and it's otherwise too close to tell if one is within that margin. Signs are counted likewise. A percentage is null where the mean size is within the margin. Agreement between methods doesn't show that they're right.", "quantities": [{"quantity": "the free-energy barrier at 25 °C, in kJ/mol, as the largest rise from the separate reactants, their complex or an intermediate", "methods_and_checks": ["Each cluster is a free molecule, whose name gives the bond that breaks after a dash, or as atoms 1 and 2 of its SMILES, and one step's rate isn't a film's etch rate. The functionals' values are def2-TZVPD single points by PySCF 2.15.1, in SMD water unless another continuum is named, on B3LYP-D4's structures, which a learned potential proposed, and with B3LYP-D4's vibrations. Any CCSD(T) is Psi4 1.11's DLPNO, with MP2's correction to the basis limit and ωB97M-V's solvation. The separate reactants are the cluster alone, and the etchant with its waters, each at 1 mol/L but for water, which is pure. Every method's barrier is along the path whose top is the lowest found by ωB97M-V, though it may start from a minimum beside that path, and every method's highest free energy is on that same path, which needn't be the lowest by the other methods. These calculations missed their check against measurements. ωB97M-V's barriers are 13 kJ/mol (17%) off on average for molecules in water, and order 49 of 53 clearly different pairs rightly, but its differences are about as far off as the measured ones are large. Against films' etch rates it's 27 kJ/mol (30%) off for Si, Ge and their compounds, and 44 (54%) too low for metals' oxides. It orders only 24 of 35 clear pairs of films rightly, and wrongly makes nitride faster than silica in dilute HF, and Ge slower than Si in H₂O₂.", "In our oxidations by peroxides, ωB97M-V is on average 14 kJ/mol (about 12% of the barrier) above CCSD(T) at 100 highest saddles whose O–O is over 1.7 Å, by up to 49, but on average level with it at 292 shorter ones. So a barrier with a long O–O is probably too high, and its choice between two mechanisms with unlike O–O lengths is unreliable.", "The products' complex is the lowest oxidised form that was found, which may lie further steps beyond the last saddle.", "The etchant's parts start together, and the cost of bringing them together from a dilute bath is left out."], "members": [{"member": "SiH–Si at a corner of a ten-atom cage cut from silicon and capped with H, as on a (111) face", "note": "Oxidation in one step. Its zero leaves out the coming together of HSO₅⁻ and H₃O⁺ from a dilute bath, whose free energy is +20 kJ/mol by ωB97M-V at 1 mol/L, from three waters round each.", "ωB97M-V": 141.9, "PBE0-D3(BJ)": 124.9, "r²SCAN-D4": 96.0, "LC-ωPBE-D3(BJ)": 159.9, "ωB97M-V in C-PCM": 160.7}, {"member": "Si(OH)–Si at a corner of a ten-atom cage cut from silicon and capped with H, as on a (111) face", "note": "Oxidation in several steps. Its zero leaves out the coming together of HSO₅⁻ and H₃O⁺ from a dilute bath, whose free energy is +20 kJ/mol by ωB97M-V at 1 mol/L, from three waters round each.", "ωB97M-V": 95.7, "PBE0-D3(BJ)": 83.1, "r²SCAN-D4": 72.2, "LC-ωPBE-D3(BJ)": 107.7, "ωB97M-V in C-PCM": 99.2}, {"member": "SiF–Si at a corner of a ten-atom cage cut from silicon and capped with H, as on a (111) face", "note": "Oxidation in one step. Its zero leaves out the coming together of HSO₅⁻ and H₃O⁺ from a dilute bath, whose free energy is +20 kJ/mol by ωB97M-V at 1 mol/L, from three waters round each.", "ωB97M-V": 113.0, "PBE0-D3(BJ)": 101.5, "r²SCAN-D4": 75.2, "LC-ωPBE-D3(BJ)": 128.1, "ωB97M-V in C-PCM": 140.5}], "agreement": {"margin": 4.0, "all methods": {"on_each_member's_sign": {"agree": 3, "disagree": 0}, "on_each_pair's_order": {"agree": 2, "disagree": 0, "too_close_to_tell": 1}}, "PBE0-D3(BJ) against ωB97M-V": {"on_each_member's_sign": {"agree": 3, "disagree": 0}, "on_each_pair's_order": {"agree": 3, "disagree": 0}, "mean_difference": -13.7, "mean_absolute_difference_as_percent_of_the_mean_size": 11.7, "mean_absolute_difference_in_changes_between_members_as_percent_of_their_mean_size": 11.9}, "r²SCAN-D4 against ωB97M-V": {"on_each_member's_sign": {"agree": 3, "disagree": 0}, "on_each_pair's_order": {"agree": 2, "disagree": 0, "too_close_to_tell": 1}, "mean_difference": -35.7, "mean_absolute_difference_as_percent_of_the_mean_size": 30.6, "mean_absolute_difference_in_changes_between_members_as_percent_of_their_mean_size": 48.5}, "LC-ωPBE-D3(BJ) against ωB97M-V": {"on_each_member's_sign": {"agree": 3, "disagree": 0}, "on_each_pair's_order": {"agree": 3, "disagree": 0}, "mean_difference": 15.0, "mean_absolute_difference_as_percent_of_the_mean_size": 12.9, "mean_absolute_difference_in_changes_between_members_as_percent_of_their_mean_size": 13.0}, "ωB97M-V in C-PCM against ωB97M-V": {"on_each_member's_sign": {"agree": 3, "disagree": 0}, "on_each_pair's_order": {"agree": 3, "disagree": 0}, "mean_difference": 16.6, "mean_absolute_difference_as_percent_of_the_mean_size": 14.2, "mean_absolute_difference_in_changes_between_members_as_percent_of_their_mean_size": 51.9}}}, {"quantity": "the path's highest free energy above the separate reactants at 25 °C, in kJ/mol", "methods_and_checks": ["Each cluster is a free molecule, whose name gives the bond that breaks after a dash, or as atoms 1 and 2 of its SMILES, and one step's rate isn't a film's etch rate. The functionals' values are def2-TZVPD single points by PySCF 2.15.1, in SMD water unless another continuum is named, on B3LYP-D4's structures, which a learned potential proposed, and with B3LYP-D4's vibrations. Any CCSD(T) is Psi4 1.11's DLPNO, with MP2's correction to the basis limit and ωB97M-V's solvation. The separate reactants are the cluster alone, and the etchant with its waters, each at 1 mol/L but for water, which is pure. Every method's barrier is along the path whose top is the lowest found by ωB97M-V, though it may start from a minimum beside that path, and every method's highest free energy is on that same path, which needn't be the lowest by the other methods. These calculations missed their check against measurements. ωB97M-V's barriers are 13 kJ/mol (17%) off on average for molecules in water, and order 49 of 53 clearly different pairs rightly, but its differences are about as far off as the measured ones are large. Against films' etch rates it's 27 kJ/mol (30%) off for Si, Ge and their compounds, and 44 (54%) too low for metals' oxides. It orders only 24 of 35 clear pairs of films rightly, and wrongly makes nitride faster than silica in dilute HF, and Ge slower than Si in H₂O₂.", "In our oxidations by peroxides, ωB97M-V is on average 14 kJ/mol (about 12% of the barrier) above CCSD(T) at 100 highest saddles whose O–O is over 1.7 Å, by up to 49, but on average level with it at 292 shorter ones. So a barrier with a long O–O is probably too high, and its choice between two mechanisms with unlike O–O lengths is unreliable.", "The products' complex is the lowest oxidised form that was found, which may lie further steps beyond the last saddle.", "The etchant's parts start together, and the cost of bringing them together from a dilute bath is left out."], "members": [{"member": "SiH–Si at a corner of a ten-atom cage cut from silicon and capped with H, as on a (111) face", "ωB97M-V": 141.9, "PBE0-D3(BJ)": 124.9, "r²SCAN-D4": 96.0, "LC-ωPBE-D3(BJ)": 159.9, "ωB97M-V in C-PCM": 160.7}, {"member": "Si(OH)–Si at a corner of a ten-atom cage cut from silicon and capped with H, as on a (111) face", "ωB97M-V": 95.7, "PBE0-D3(BJ)": 83.1, "r²SCAN-D4": 72.2, "LC-ωPBE-D3(BJ)": 107.7, "ωB97M-V in C-PCM": 99.2}, {"member": "SiF–Si at a corner of a ten-atom cage cut from silicon and capped with H, as on a (111) face", "ωB97M-V": 113.0, "PBE0-D3(BJ)": 101.5, "r²SCAN-D4": 75.2, "LC-ωPBE-D3(BJ)": 128.1, "ωB97M-V in C-PCM": 140.5}], "agreement": {"margin": 4.0, "all methods": {"on_each_member's_sign": {"agree": 3, "disagree": 0}, "on_each_pair's_order": {"agree": 2, "disagree": 0, "too_close_to_tell": 1}}, "PBE0-D3(BJ) against ωB97M-V": {"on_each_member's_sign": {"agree": 3, "disagree": 0}, "on_each_pair's_order": {"agree": 3, "disagree": 0}, "mean_difference": -13.7, "mean_absolute_difference_as_percent_of_the_mean_size": 11.7, "mean_absolute_difference_in_changes_between_members_as_percent_of_their_mean_size": 11.9}, "r²SCAN-D4 against ωB97M-V": {"on_each_member's_sign": {"agree": 3, "disagree": 0}, "on_each_pair's_order": {"agree": 2, "disagree": 0, "too_close_to_tell": 1}, "mean_difference": -35.7, "mean_absolute_difference_as_percent_of_the_mean_size": 30.6, "mean_absolute_difference_in_changes_between_members_as_percent_of_their_mean_size": 48.5}, "LC-ωPBE-D3(BJ) against ωB97M-V": {"on_each_member's_sign": {"agree": 3, "disagree": 0}, "on_each_pair's_order": {"agree": 3, "disagree": 0}, "mean_difference": 15.0, "mean_absolute_difference_as_percent_of_the_mean_size": 12.9, "mean_absolute_difference_in_changes_between_members_as_percent_of_their_mean_size": 13.0}, "ωB97M-V in C-PCM against ωB97M-V": {"on_each_member's_sign": {"agree": 3, "disagree": 0}, "on_each_pair's_order": {"agree": 3, "disagree": 0}, "mean_difference": 16.6, "mean_absolute_difference_as_percent_of_the_mean_size": 14.2, "mean_absolute_difference_in_changes_between_members_as_percent_of_their_mean_size": 51.9}}}, {"quantity": "the free energy of the whole reaction with the neutral reagent, between separate molecules with no explicit water at 25 °C, in kJ/mol", "methods_and_checks": ["Each cluster is a free molecule, whose name gives the bond that breaks after a dash, or as atoms 1 and 2 of its SMILES, and one step's rate isn't a film's etch rate. The functionals' values are def2-TZVPD single points by PySCF 2.15.1, in SMD water unless another continuum is named, on B3LYP-D4's structures, which a learned potential proposed, and with B3LYP-D4's vibrations. Any CCSD(T) is Psi4 1.11's DLPNO, with MP2's correction to the basis limit and ωB97M-V's solvation. The separate reactants are the cluster alone, and the etchant with its waters, each at 1 mol/L but for water, which is pure.", "Against eight measured equilibria, ωB97M-V's net reactions are 28 kJ/mol (109%) too favourable for the four in which HF replaces a borate's OH, and 6 (47%) off on average for the rest."], "members": [{"member": "SiH–Si at a corner of a ten-atom cage cut from silicon and capped with H, as on a (111) face", "ωB97M-V": -485.6, "PBE0-D3(BJ)": -460.4, "r²SCAN-D4": -467.6, "LC-ωPBE-D3(BJ)": -477.9, "CCSD(T)": -488.1, "ωB97M-V in C-PCM": -486.8}, {"member": "Si(OH)–Si at a corner of a ten-atom cage cut from silicon and capped with H, as on a (111) face", "ωB97M-V": -521.4, "PBE0-D3(BJ)": -494.6, "r²SCAN-D4": -502.3, "LC-ωPBE-D3(BJ)": -513.8, "CCSD(T)": -524.6, "ωB97M-V in C-PCM": -522.8}, {"member": "SiF–Si at a corner of a ten-atom cage cut from silicon and capped with H, as on a (111) face", "ωB97M-V": -521.7, "PBE0-D3(BJ)": -495.5, "r²SCAN-D4": -503.4, "LC-ωPBE-D3(BJ)": -514.1, "CCSD(T)": -525.7, "ωB97M-V in C-PCM": -523.0}], "agreement": {"margin": 4.0, "all methods": {"on_each_member's_sign": {"agree": 3, "disagree": 0}, "on_each_pair's_order": {"agree": 2, "disagree": 0, "too_close_to_tell": 1}}, "PBE0-D3(BJ) against ωB97M-V": {"on_each_member's_sign": {"agree": 3, "disagree": 0}, "on_each_pair's_order": {"agree": 2, "disagree": 0, "too_close_to_tell": 1}, "mean_difference": 26.1, "mean_absolute_difference_as_percent_of_the_mean_size": 5.1, "mean_absolute_difference_in_changes_between_members_as_percent_of_their_mean_size": 4.4}, "r²SCAN-D4 against ωB97M-V": {"on_each_member's_sign": {"agree": 3, "disagree": 0}, "on_each_pair's_order": {"agree": 2, "disagree": 0, "too_close_to_tell": 1}, "mean_difference": 18.5, "mean_absolute_difference_as_percent_of_the_mean_size": 3.6, "mean_absolute_difference_in_changes_between_members_as_percent_of_their_mean_size": 3.0}, "LC-ωPBE-D3(BJ) against ωB97M-V": {"on_each_member's_sign": {"agree": 3, "disagree": 0}, "on_each_pair's_order": {"agree": 2, "disagree": 0, "too_close_to_tell": 1}, "mean_difference": 7.63, "mean_absolute_difference_as_percent_of_the_mean_size": 1.5, "mean_absolute_difference_in_changes_between_members_as_percent_of_their_mean_size": 0.3}, "CCSD(T) against ωB97M-V": {"on_each_member's_sign": {"agree": 3, "disagree": 0}, "on_each_pair's_order": {"agree": 2, "disagree": 0, "too_close_to_tell": 1}, "mean_difference": -3.23, "mean_absolute_difference_as_percent_of_the_mean_size": 0.6, "mean_absolute_difference_in_changes_between_members_as_percent_of_their_mean_size": 4.2}, "ωB97M-V in C-PCM against ωB97M-V": {"on_each_member's_sign": {"agree": 3, "disagree": 0}, "on_each_pair's_order": {"agree": 2, "disagree": 0, "too_close_to_tell": 1}, "mean_difference": -1.3, "mean_absolute_difference_as_percent_of_the_mean_size": 0.3, "mean_absolute_difference_in_changes_between_members_as_percent_of_their_mean_size": 0.6}}}]}